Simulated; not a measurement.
{"formula": "SmTbY2N4", "space_group": "P2/m", "property": "effective masses", "method": {"name": "r²SCAN without spin–orbit coupling or phonons, as the bare bands' conductivity masses, averaged over each edge's carriers at 300 K", "program": "Our DFT code and BoltzTraP2 26.3.1"}, "notes": ["A carrier's mass is the harmonic mean over directions.", "The distance to the next band is the least at one k-point, among the states within 0.1 eV of the edge.", "Real 4f levels, which are left out, can lie within the gap, and then take the place of a band edge.", "Coordinates of k are in the reciprocal axes of the conventional cell.", "The remaining notes are on the crystal's structure and ground state.", "Sm and Tb are calculated as trivalent, with their 4f electrons held in the core, so those moments and levels are left out. Their PAW files are pslibrary's, regenerated with an added f projector that was set by agreement with VASP.", "Sm's empty 4f level may really lie below the conduction band, and narrow the gap."], "caution": "Some of these results are doubtful; see the notes after them.", "structure": {"cell": {"a": 6.056, "b": 3.496, "c": 6.055, "beta": 109.46}, "sites": [["Sm", "1a", 0, 0, 0], ["Tb", "1f", 0, 0.5, 0.5], ["Y", "1e", 0.5, 0.5, 0], ["Y", "1g", 0.5, 0, 0.5], ["N", "2m", 0.2529, 0, 0.7485], ["N", "2n", 0.2548, 0.5, 0.2541]], "relaxed_in": "r²SCAN", "starting_structure": "a calculated one from the Alexandria database"}, "values": {"electron_mass_mₑ": 0.2, "electron_masses_by_direction_mₑ": {"along b": 0.19, "along [10−1]": 0.19, "along [101]": 0.2}, "electron_density_of_states_mass_mₑ": 0.52, "effective_density_of_conduction_states_at_300_K_per_cm3": 9.3e+18, "conduction_bottom_at": "zone-boundary point k = (0.5, 0.5, −0.5)", "distance_to_the_next_conduction_band_eV": 0.0, "hole_mass_mₑ": 0.5, "hole_masses_by_direction_mₑ": {"along b": 0.48, "at 7° from [101]": 0.51, "at 7° from [10−1]": 0.52}, "hole_density_of_states_mass_mₑ": 1.1, "effective_density_of_valence_states_at_300_K_per_cm3": 2.9e+19, "valence_top_at": "Γ", "distance_to_the_next_valence_band_eV": 0.0}, "ground_state": {"method": "r²SCAN", "program": "our DFT code", "energy_above_hull_meV_per_atom": 7, "magnetic_order_without_4f_moments": "none"}, "notes_on_the_results": {"notes": ["The conduction band comes within 0.02 eV of its bottom at Γ too.", "The gap of these bands, 0.39 eV, is well under HSE06's, 0.88, so a light band's mass is probably too light.", "The remaining notes are on the crystal's structure and ground state.", "In r²SCAN, a gap as narrow as this crystal's is often half the real one, or less."], "on_the_method": {"known_error": "These bands' gap is far from HSE06's, which our tests don't cover, and a light band's mass can then be off by a factor of two or more."}}, "run_times": {"this_property": ["Our DFT code, r²SCAN single point with band energies (8 atoms, 225 k-points, bands at 126 k-points): 17 s on 4 vCPUs (Intel Xeon).", "Our DFT code, r²SCAN single point with band energies, 4 runs (8 atoms, 225 k-points): from 7 s (bands at 279 k-points) to 13 s (bands at 320 k-points) on 16 vCPUs (Intel Xeon), summing to 39 s.", "BoltzTraP2, band interpolation and Boltzmann transport (8 atoms, 7 bands, 632 irreducible k-points): 13 s on 4 vCPUs (AMD EPYC).", "Together these used 12 vCPU-minutes."]}}